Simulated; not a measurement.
{"property": "binding energies and charge levels of a defect pair", "host": "wurtzite GaN", "formula": "GaN", "space_group": "P6_3mc", "defect": "Al on a site of Ga next to a vacancy of N", "symbol": "Al_Ga–v_N", "method": "The defects' values and the gaps are calculated by DFT, and not measured. The main ones are the hybrid HSE06's, with r²SCAN's beside them where those were obtained. The program is the DFT code, a plane-wave PAW code, at 420 eV, with one mean-value k-point in each supercell. In every functional the cell is held at r²SCAN's lattice, and the host's sites and the distances between them are r²SCAN's. At each charge r²SCAN relaxed many starts in the small cell (sites, bonds made or broken, spins and random moves), and the best of those in the main cell. HSE06 then relaxed the best few at the charges that might be stable, with further starts where a carrier might settle on one atom. Charged cells have Kumagai and Oba's correction (Phys. Rev. B 89, 195205), by our own code, with the static permittivity. Band edges are the perfect crystal's in the same functional, a hybrid's from a coarse mesh plus r²SCAN's change to a fine one, and they aren't shifted to the measured gap. As a check of the size, r²SCAN's lowest structures were relaxed again in the large cell. There is no spin–orbit coupling, dispersion term or vibrational energy. Each run's spin is collinear and fixed. Open shells with no net spin were tried only on dangling bonds in a covalent crystal, or where some moments had turned over by themselves. Holes on separate anions were mostly tried only with parallel spins, so their net spin is undecided.", "known_error": "Against 60 measured levels of pairs, most of them in Si and none a deep one in an oxide, this method's HSE06 missed by 0.09 eV on average and by at most 0.42, so close levels or spins may be in the wrong order, and 14 of the 60 came out metastable or at or beyond a band's edge. Against 18 measured binding energies HSE06 missed by 0.21 eV on average and by at most 0.74, nearly always binding too strongly. Other functionals' values weren't checked against measurements. Levels in wide-gap oxides and nitrides are probably less sure, since they move with the share of exact exchange. The large cell moved about 95% of r²SCAN's levels and bindings by 0.09 eV or less, though it tends to move a layered host's further. Searching 61 defects again, with three times the random moves, found a lower state in HSE06 for 5 of them, by 0.2 to 0.5 eV, and at 7 of 183 stable charges.", "definitions": "The two parts are nearest neighbours of their kinds of site, and an interstitial lies beside its partner or on an atom beside it. A binding energy is the separate parts' energy less the pair's, so it's positive where they attract. At a fixed charge the parts share it in the cheapest way that their counted states allow, which may leave a hole (h⁺) or an electron (e⁻) to the crystal. At a given Fermi level each has its own stable charge, and electrons come and go at that level. A neutral defect is the lowest of its neutral state and its charged ones with their carriers given to the crystal, at the band's edge or self-trapped. Each charge has the lowest sites, shape and spin that were found for it, so a level may join states on unlike sites. Levels are thermodynamic. Stable charges, structures and unlabelled values are HSE06's. A level at or just beyond an edge is of a localised state, and may lie inside the real gap, above all where HSE06's is too narrow. Another functional's values are for the same charges, from its own valence band, and may lie outside its own gap. They're left out where no such state was obtained in it, or its lowest isn't counted. A state isn't counted if a carrier has over 30% of its weight spread on the far half of the atoms, so shallow, hydrogen-like levels are missing, and such a donor or acceptor shows as charged across the gap. Nor is one in which the host breaks down at an extreme charge, by joining its anions with more holes than the parts bring or by further atoms leaving their sites, though most that have a milder charge's shape do count, as do most pairs with v_O at +2. Such states weren't searched in full. A state's energy is its cell's less the perfect cell's, with its electrons exchanged at the valence band's top and no reservoir for its atoms. Its nearest atoms are in Å from its middle. An atom's moment is the spin in its share of the cell, which can be a neighbour's dangling bond's. A small v is a vacancy.", "notes_with_values_in_HSE06_unless_they_name_another_method": [], "band_gap_eV": {"HSE06": 3.2, "r2SCAN": 2.35}, "binding_energies": {"at_fixed_charge": [{"reaction": "Al_Ga(0) + v_N(+3) → Al_Ga–v_N(+3)", "binding_eV": {"HSE06": -0.15, "r2SCAN": -0.18, "r2SCAN_in_the_large_cell": -0.19}}, {"reaction": "Al_Ga(0) + v_N(+1) → Al_Ga–v_N(+1)", "binding_eV": {"HSE06": -0.34, "r2SCAN": -0.37, "r2SCAN_in_the_large_cell": -0.37}}, {"reaction": "Al_Ga(0) + v_N(0) → Al_Ga–v_N(0)", "binding_eV": {"HSE06": -0.43, "r2SCAN": -0.45, "r2SCAN_in_the_large_cell": -0.47}}], "by_fermi_level_in_HSE06": [{"fermi_level": "the valence band's top", "reaction": "Al_Ga(0) + v_N(+3) → Al_Ga–v_N(+3)", "binding_eV": {"HSE06": -0.15}}, {"fermi_level": "mid-gap", "reaction": "Al_Ga(0) + v_N(+1) → Al_Ga–v_N(+1)", "binding_eV": {"HSE06": -0.34}}, {"fermi_level": "the conduction band's bottom", "reaction": "Al_Ga(0) + v_N(0) → Al_Ga–v_N(0)", "binding_eV": {"HSE06": -0.43}}], "between_neutral_defects_in_HSE06": {"binding_eV": {"HSE06": -0.43}, "with_their_carriers_in_the_crystal": []}, "further_apart_in_r2SCAN": {"charge": 3, "about": "Some pairings beyond nearest neighbours, on the nearest pair's kinds of site, each relaxed once at its spin, with no search. A negative energy means that it's bound more strongly.", "pairings": [{"sites_apart_Å": 3.23, "energy_above_the_nearest_pair_eV": {"r2SCAN": -0.24}}, {"sites_apart_Å": 3.73, "energy_above_the_nearest_pair_eV": {"r2SCAN": -0.28}}, {"sites_apart_Å": 3.74, "energy_above_the_nearest_pair_eV": {"r2SCAN": -0.21}}, {"sites_apart_Å": 4.54, "energy_above_the_nearest_pair_eV": {"r2SCAN": -0.19}}, {"sites_apart_Å": 4.54, "energy_above_the_nearest_pair_eV": {"r2SCAN": -0.16}}]}}, "stable_charges_in_HSE06": [3, 1, 0], "charge_transition_levels": [{"transition": "(+3/+1)", "above_valence_band_eV": {"HSE06": 0.53, "r2SCAN": -0.04, "r2SCAN_in_the_large_cell": -0.04}, "below_conduction_band_in_HSE06_eV": 2.67}, {"transition": "(+1/0)", "above_valence_band_eV": {"HSE06": 3.17, "r2SCAN": 2.5, "r2SCAN_in_the_large_cell": 2.53}, "below_conduction_band_in_HSE06_eV": 0.02}], "levels_of_metastable_charges_between": [{"transition": "(+3/+2)", "above_valence_band_eV": {"HSE06": 0.61, "r2SCAN": 0.0}, "below_conduction_band_in_HSE06_eV": 2.58}, {"transition": "(+2/+1)", "above_valence_band_eV": {"HSE06": 0.44, "r2SCAN": -0.09}, "below_conduction_band_in_HSE06_eV": 2.76}], "parts_alone": {"Al_Ga": {"stable_charges_in_HSE06": [0], "charge_transition_levels": []}, "v_N": {"stable_charges_in_HSE06": [3, 1, 0], "charge_transition_levels": [{"transition": "(+3/+1)", "above_valence_band_eV": {"HSE06": 0.43, "r2SCAN": -0.14, "r2SCAN_in_the_large_cell": -0.13}, "below_conduction_band_in_HSE06_eV": 2.77}, {"transition": "(+1/0)", "above_valence_band_eV": {"HSE06": 3.09, "r2SCAN": 2.42, "r2SCAN_in_the_large_cell": 2.42}, "below_conduction_band_in_HSE06_eV": 0.11}], "levels_of_metastable_charges_between": [{"transition": "(+3/+2)", "above_valence_band_eV": {"HSE06": 0.47, "r2SCAN": -0.13, "r2SCAN_in_the_large_cell": -0.11}, "below_conduction_band_in_HSE06_eV": 2.73}, {"transition": "(+2/+1)", "above_valence_band_eV": {"HSE06": 0.38, "r2SCAN": -0.15, "r2SCAN_in_the_large_cell": -0.14}, "below_conduction_band_in_HSE06_eV": 2.81}], "levels_at_or_just_beyond_an_edge_in_HSE06": [{"transition": "(0/-1)", "above_valence_band_eV": {"HSE06": 3.19, "r2SCAN": 2.61, "r2SCAN_in_the_large_cell": 2.61}, "below_conduction_band_in_HSE06_eV": 0.01}]}}, "states": [{"method": "HSE06", "charge": 3, "stable_for_fermi_levels_eV": [0.0, 0.53], "net_spin_μB": 0, "structure": "One Al lies 0.76 Å from a 4-fold site of Ga, with 4 N at 1.83 to 2.31 Å and 3 Ga at 2.71 Å. A 4-fold site of N is empty, 2.71 Å from the Al.", "energy_eV": {"HSE06": 3627.965}, "of_which_Kumagai_Oba_correction_eV": 1.137, "nearest_atoms": ["Al 0.00 0.00 -1.35", "N -1.58 -0.91 -1.25", "N 1.58 -0.91 -1.25", "N 0.00 1.83 -1.25", "N 0.00 0.00 -3.66", "Ga 0.00 2.23 2.12", "Ga 1.93 -1.11 2.12", "Ga -1.94 -1.11 2.12", "Ga 1.68 -0.97 -3.25", "Ga -1.68 -0.97 -3.25", "Ga 0.00 1.94 -3.25"], "next_state_found": {"method": "HSE06", "higher_by_eV": {"HSE06": 0.2}, "net_spin_μB": 0, "structure": "One Al lies 0.47 Å from a 4-fold site of Ga, with 3 N at 1.81 to 1.82 Å. A 4-fold site of N is empty, 2.42 Å from the Al."}}, {"method": "HSE06", "charge": 2, "stable_for_fermi_levels_eV": null, "net_spin_μB": 1, "structure": "One Al lies 0.43 Å from a 4-fold site of Ga, with 3 N at 1.83 Å. A 4-fold site of N is empty, 2.39 Å from the Al. Its largest moments, in μB, are 0.18 on Ga, 0.17 on Ga and 0.17 on Ga.", "energy_eV": {"HSE06": 3628.577}, "of_which_Kumagai_Oba_correction_eV": 0.466}, {"method": "HSE06", "charge": 1, "stable_for_fermi_levels_eV": [0.53, 3.17], "net_spin_μB": 0, "structure": "One Al lies on a 4-fold site of Ga, with 3 N at 1.84 to 1.85 Å. A 4-fold site of N is empty, 2.17 Å from the Al.", "energy_eV": {"HSE06": 3629.015}, "of_which_Kumagai_Oba_correction_eV": 0.08, "nearest_atoms": ["Al 0.00 0.00 -1.09", "N 1.56 0.90 -1.49", "N -1.56 0.90 -1.49", "N 0.00 -1.80 -1.49", "Ga 1.58 0.91 1.73", "Ga -1.58 0.91 1.73", "Ga 0.00 -1.82 1.73"], "next_state_found": {"method": "HSE06", "higher_by_eV": {"HSE06": 0.05}, "net_spin_μB": 0, "structure": "One Al lies on a 4-fold site of Ga, with 3 N at 1.86 Å. A 4-fold site of N is empty, 2.08 Å from the Al."}}, {"method": "HSE06", "charge": 0, "stable_for_fermi_levels_eV": [3.17, 3.2], "net_spin_μB": 1, "structure": "One Al lies on a 4-fold site of Ga, with 3 N at 1.87 to 1.88 Å. A 4-fold site of N is empty, 2.02 Å from the Al. Its largest moments, in μB, are 0.23 on Ga, 0.13 on Ga and 0.13 on Ga.", "energy_eV": {"HSE06": 3632.189}, "of_which_Kumagai_Oba_correction_eV": 0, "nearest_atoms": ["Al 0.00 0.04 -1.01", "Ga -1.44 -1.00 1.66", "Ga 1.44 -1.01 1.67", "N 0.00 1.81 -1.61", "Ga 0.00 1.76 1.53", "N -1.53 -0.92 -1.54", "N 1.53 -0.92 -1.54"]}, {"method": "HSE06", "charge": -1, "stable_for_fermi_levels_eV": null, "net_spin_μB": 0, "structure": "One Al lies on a 4-fold site of Ga, with 3 N at 1.89 to 1.93 Å. A 4-fold site of N is empty, 1.93 Å from the Al. Of the host's other atoms, these have drawn together: Ga–Ga from 3.18 to 2.65 Å.", "energy_eV": {"HSE06": 3635.531}, "of_which_Kumagai_Oba_correction_eV": 0.238}], "search": {"charges_tried": [-3, -2, -1, 0, 1, 2, 3, 4, 5], "r2SCAN_relaxations_in_the_small_cell": 398, "r2SCAN_relaxations_in_the_main_cell": 43, "HSE06_relaxations": 12}, "host_crystal": {"lattice": "relaxed in r²SCAN", "primitive_cell_Å": ["3.1830 0.0000 0.0000", "-1.5915 2.7566 0.0000", "0.0000 0.0000 5.1833"], "atoms_Å": ["Ga 0.0000 1.8377 0.0001", "Ga 1.5915 0.9189 2.5917", "N 0.0000 1.8377 1.9530", "N 1.5915 0.9189 4.5447"], "static_permittivity_in_r2SCAN_xx_yy_zz": [9.6, 9.6, 10.6], "supercells": {"small": {"atoms": 72, "nearest_image_Å": 9.9}, "main": {"atoms": 156, "nearest_image_Å": 12.6, "matrix": [[3, -1, 1], [-2, -3, 2], [1, -2, -2]], "k_point": [0.23, 0.27, 0.25]}, "large": {"atoms": 312, "nearest_image_Å": 16.4}}}, "run_times": ["search of many r²SCAN relaxations, four at a time, in the small cell, 13 runs (71 to 72 atoms): 494 to 1,238 s each on 16 vCPUs (AMD EPYC).", "r²SCAN relaxation, in the main cell, 49 runs: 49 to 338 s each on 8 vCPUs (AMD EPYC, Intel Xeon).", "HSE06 band edges, in the primitive cell (4 atoms): 11 s on 32 vCPUs (AMD EPYC).", "r²SCAN band edges, in the primitive cell, 2 runs (4 atoms): 6 to 9 s each on 32 vCPUs (AMD EPYC).", "HSE06 relaxation, in the main cell, 13 runs: 6 to 14 s each on one H100.", "r²SCAN relaxation, in the large cell: 58 s on 32 vCPUs (AMD EPYC).", "r²SCAN relaxation, in the large cell, 4 runs: 5 to 8 s each on one H100."]}